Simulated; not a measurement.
{"title": "Selective deposition: MoO₂Cl₂ [dichlorodioxomolybdenum] on a layer of the inhibitor SiMe₂Cl₂ [dichlorodimethylsilane] on amorphous Al₂O₃ with 7.2 OH per nm²", "layer": {"each_molecule_binds_by": "SiMe₂Cl₂ + H* → SiC₂H₆Cl* + HCl", "molecules_in_the_full_cell": 4, "molecules_per_nm2": 3.6, "note": "The layer is taken as given here, whether or not it would form and last at a process's temperature."}, "notation": "A star marks what is bound to the surface, and an inhibitor's group is written as its formula in square brackets.", "series": [{"series": "Selective deposition: MoO₂Cl₂ [dichlorodioxomolybdenum] on a layer of SiMe₂Cl₂ [dichlorodimethylsilane] on each surface", "what_changes": "the surface"}, {"series": "Selective deposition: each precursor on a layer of SiMe₂Cl₂ [dichlorodimethylsilane] on amorphous Al₂O₃ with 7.2 OH per nm²", "what_changes": "the precursor"}, {"series": "Selective deposition: MoO₂Cl₂ [dichlorodioxomolybdenum] on a layer of each inhibitor on amorphous Al₂O₃ with 7.2 OH per nm²", "what_changes": "the inhibitor"}], "method": {"slab": "The slab was cut from a glass that the learned potential PET-MAD-S 1.6 quenched from the melt, and that r²SCAN+rVV10 relaxed to zero stress. Its lower part is held, and carries three split water molecules. That potential placed the water, and annealed the slab, and r²SCAN+rVV10 then chose among several forms. Learned potentials proposed the layer's packing. For this record DFT relaxed all but the 52 held atoms of the slab's 147 (Al₃₆Si₄C₈H₃₄O₆₁Cl₄), in a periodic cell of 10.36 by 10.70 Å at 90° (1.11 nm²) that is 32.5 Å high. Those atoms and that height are the full layer's.", "dft": "Plane-wave PAW DFT, with a cutoff of 540 eV (around which the plane waves fade out), the Γ point alone, Gaussian smearing of 0.01 eV and a dipole correction. Each gas is one molecule in a box, at the same cutoff. Structures were converged on r²SCAN+rVV10's own forces, to 0.05 eV/Å, or at worst 0.1, unless a doubt says otherwise, by our optimiser, in which a learned potential only chooses the next point. Each energy is then a single point with a search for lower electronic states, magnetic ones included. The values in HSE06-D3(BJ), optB88-vdW, rev-vdW-DF2 and ωB97M-V are such single points on r²SCAN+rVV10's structures, and not those methods' own minima or saddles.", "search": "The structures were proposed by the potential PET-MAD (PET-MAD-S 1.6, learned from r²SCAN without spin), with D3(BJ) added. For binding, the whole precursor was dropped on the layer from up to 32 starts, and the lowest were briefly annealed with the layer. A reaction's own start counts as bound too, unless the potential's way in to it has a hump that would hinder it. A lower start behind such a hump is noted, or listed as a reaction if it binds by over 1.8 eV. Each search's energies count from the lowest, in DFT, of a few forms of the layer alone, among them any lower one that it had itself made. These reactions were searched, unless a note says otherwise: up to three sorts with the face itself, at the roomiest places that the layer leaves, and the likeliest of a few sorts of attack on the inhibitor. For each, the precursor was lowered into the layer from up to 32 starts, held with its bonds half made, and annealed. The lowest structures were climbed to saddles, or scanned along those bonds. Where the top was low, the precursor was also drawn back out by stages, to look for a higher point on its way in. DFT then converged the best path's top and its products, but didn't follow the path between them. A saddle has a negative curvature in DFT along the reacting bonds, and may have soft unstable motions besides. Where none was reached, the top is a structure that springs held, without the springs' energy, which can lie above or below the true saddle. Where the way in has a top too, the values are for the one whose free energy at 500 K is estimated to be higher, and each rate takes whichever is higher by its own method and temperature. A second learned potential also annealed some of the best structures, and its structure is used where DFT found that clearly lower. A lower pose or path, or another reaction altogether, may exist.", "states": "All of these are r²SCAN+rVV10's, unless a key names another method. An atom's number is its place in the cell, and a bonded neighbour is any atom within about 1.3 times the sum of the covalent radii, which at a saddle can be a mere contact. Energies count from the surface before the step, with any arriving gas far away. A slab's gap and edges are those of the whole thin slab at its k-points, surface states and underside included, so they aren't the material's own. The dipole is the whole cell's, and is positive where its positive end is on top. The room above a site is the mean distance to the inhibitors' nearest heavy atom from points 1.5, 3 and 4.5 Å above it, each counted up to 6 Å. Positions are those of the precursor and the atoms that hold it, with the vacuum along +z.", "rates": "Rates are by transition-state theory, from each named method's energies on r²SCAN+rVV10's structures, with a value for each temperature. The spread is the range of the methods' logarithms. rev-vdW-DF2 and optB88-vdW are close kin, so their agreement shows little. Gases are ideal, with their translation, rigid rotation, symmetry number and spin. Calculated vibrations are r²SCAN+rVV10's harmonic ones, of the whole molecule and of the surface's light atoms that it engages. A small imaginary one counts as real, and any under 50 cm⁻¹ is raised to that. Estimated vibrations come from a rule of ours, which turns a gas's rigid motions into soft vibrations and is fitted to calculated ones, so their prefactors are only typical ones. On 919 calculated states, most of them outside that fit, it misses the free energy's thermal part by 12% on average (about 13-fold in a rate at 280 °C), and by far more with bulky ligands, so it's shifted to match a like calculated state where there is one. Every site is taken to cover 0.2 nm², to match the calculated one, to ignore its neighbours and to trap each molecule that strikes it while it's empty. Desorption follows from that by detailed balance. “At once” marks a constant over kT/h, about 10¹³ s⁻¹, where this theory fails and no spread is given. A reaction's rate is how fast an unreacted site is converted for good, if that were its only reaction. A product can fall back until its by-product leaves, or until a further step uses it up, which is assumed to take a second. Only the time that a site spends unreacted is counted, so a rate can exceed that step's. The rate includes the wait for a molecule, so it can't exceed the collisions, and methods that all reach that limit may still differ on the barrier. Tunnelling, other conformers and a weakly bound molecule's free gliding are left out, so the spread isn't the whole error. These are single steps on an ideal face, and not rates of growth."}, "known_errors": ["This method's transition states missed our check against measurements: r²SCAN+rVV10 put 18 of 19, mostly of small molecules on silicon and metals, lower against the gas than experiments do, and was off by 0.38 eV on average (76% of their mean size, or 3.7 decades in a rate at 250 °C), and rev-vdW-DF2 by 0.30 eV (59%). A second check judged r²SCAN+rVV10's mean errors by pass marks that we fixed beforehand. Its measurements are mostly of small molecules, and its desorptions mostly of weakly bound ones, near 200 K. The 55 free-energy barriers to desorption from metals were 22% off, mostly too high, which passes, but is no better than guessing one value for all (rev-vdW-DF2 was 30% off, mostly too low, and misses). Without Au and Ag r²SCAN+rVV10's error is 32%, which would miss. The 31 on bare oxides and graphite were 18% off, which passes (rev-vdW-DF2 was 29% off, and misses). The 20 prefactors of desorption were 1.5 decades off, mostly too high, which only just passes, but is no better than guessing one value for all. The 16 free-energy barriers to a first reaction on metals were 26% off, mostly too low, which misses (rev-vdW-DF2 was 26% off, mostly too low, and misses). The 14 free-energy barriers to a layer's decomposition on metals were 51% off, mostly too high, which misses, and is no better than guessing one value for all (rev-vdW-DF2 was 50% off, and misses). The worst was four times too high, in a perfect layer that left its fragments no free site, and 3 more layers gave no value. The 10 chances that a precursor reacts at a collision were 4.2 decades off, too high in 8, which misses, and is no better than guessing one value for all (rev-vdW-DF2 was 4.0 decades off, too high in 8, and misses). About half of those references are our estimates from the dose that saturates a face, whereas the calculation is for its best site. The 12 chances that H₂ or CH₄ reacts at a collision with a metal were 1.6 decades off, too high in 12, which passes (rev-vdW-DF2 was 1.0 decades off, too high in 10, and passes). The 43 full layers' densities were 27% off, which misses. On metals the outcome was right for 42 of 43 molecules that react on heating, and 18 of 27 that leave whole, which misses. Another 5 of its slowest cases hadn't ended. No rate was checked for a precursor of Mo, Ru or Hf, on a native oxide, or for any precursor on a layer.", "The layer is one packing in a small periodic cell, on an ideal slab, and a missing molecule repeats in every cell. A real layer has a range of gaps, and boundaries and dirt, and can spread aside to make room. A co-reactant can also change it, as by hydrolysing a silane's remaining ligands. So these numbers don't say whether a real film grows. No barrier in a layer has been checked against a measurement.", "Forty cases on layers were searched again, from another seed and with twice the effort. In r²SCAN+rVV10, 76 bound states moved by 0.06 eV on average (5% of the binding), and three were lower by 0.2 to 0.9 eV. 126 reactions' tops moved by 0.15 eV (13% of their mean distance from the gas's level): 12 were lower by 0.2 to 1.3 eV, and 14 higher by 0.2 to 1.0. So the fastest rate at 250 °C moved over a hundredfold on 17 of 75 faces. Both searches share their potentials and their rules for sites, and can miss the same path.", "Outside the rates, energies are electronic ones, extrapolated to no smearing, with no zero-point, thermal or entropy terms and no spin–orbit coupling. They hold for this slab and coverage, and the slab's size wasn't varied for this case.", "These are calculated steps on ideal slabs, and no forecast of whether or where a film grows, even where the methods agree. A rule that we built on such steps called 22 of 50 published cases of selective deposition rightly (44%), where always saying “no selectivity” gets 25.", "The Al₂O₃ slab isn't in its lowest form. The values here count from the slab as it was prepared, unless they say otherwise."], "doubts": ["This is one patch of 1.1 nm² of one glass, whose sites differ from each other and from other patches'."], "on_the_full_layer": {"doubts": ["Some of these results are doubtful; see the notes after them."], "the_layer_alone": {"room_above_the_roomiest_site_Å": 3.0, "gap_eV": {"r²SCAN+rVV10": 4.52, "HSE06-D3(BJ)": 5.44}, "band_edges_from_the_vacuum_eV": {"r²SCAN+rVV10": {"highest_filled": -6.78, "lowest_empty": -2.26}, "HSE06-D3(BJ)": {"highest_filled": -7.48, "lowest_empty": -2.04}}, "dipole_e_Å": -0.34}, "binding": {"value": {"quantity": "adsorption energy of the whole precursor, which is negative where it binds", "eV": {"r²SCAN+rVV10": -0.44, "HSE06-D3(BJ)": -0.54, "optB88-vdW": -0.54, "rev-vdW-DF2": -0.38, "ωB97M-V": -0.47}, "agreement": "The slab's 5 methods with dispersion agree on the sign, and span 0.16 eV, or 36% of r²SCAN+rVV10's value."}, "held_by": "no bond or hydrogen bond, going by distances", "shortest_distances_Å": {"its Mo to an inhibitor's Cl": 3.41}, "height_of_its_Mo_above_the_undisturbed_layer's_highest_heavy_atom_Å": 2.1, "bader_charge_of_the_bound_molecule_e": -0.02}, "reactions": [{"sort": "exchange of its Cl with the face's O–H", "equation": "O–H* + MoO₂Cl₂ → O–MoO₂Cl* + HCl"}, {"sort": "an attack across the Si–O bond that anchors the inhibitor", "equation": "O–[C₂H₆ClSi]* + MoO₂Cl₂ → O–MoO₂Cl* + [C₂H₆ClSi]Cl"}], "rates": {"celsius": [250, 400, 550], "gas_pressure_Pa": 10, "log10_collisions_with_a_site_per_second": [4.2, 4.2, 4.1], "the_whole_molecule": {"vibrations": "estimated", "entropy_of_adsorption_J_per_mol_K_at_400_C_and_1_bar": -163, "desorption": {"log10_rate_constant_per_second": {"r²SCAN+rVV10": ["at once", "at once", "at once"], "rev-vdW-DF2": ["at once", "at once", "at once"], "optB88-vdW": [12.6, "at once", "at once"], "HSE06-D3(BJ)": [12.6, "at once", "at once"], "ωB97M-V": ["at once", "at once", "at once"]}}, "log10_share_of_sites_taken_if_it_did_not_react": {"r²SCAN+rVV10": [-9.3, -10.1, -10.5], "rev-vdW-DF2": [-10.0, -10.6, -10.9], "optB88-vdW": [-8.4, -9.3, -9.9], "HSE06-D3(BJ)": [-8.4, -9.3, -9.9], "ωB97M-V": [-9.0, -9.8, -10.3], "spread": [1.6, 1.3, 1.0]}}, "reactions": [{"equation": "O–H* + MoO₂Cl₂ → O–MoO₂Cl* + HCl"}, {"equation": "O–[C₂H₆ClSi]* + MoO₂Cl₂ → O–MoO₂Cl* + [C₂H₆ClSi]Cl, where the inhibitor's group is in square brackets", "vibrations": "estimated", "over_its_transition_state_from_the_bound_molecule": {"log10_prefactor_per_second_at_400_C": 12.4, "arrhenius_activation_energy_eV_at_400_C": {"r²SCAN+rVV10": 2.03, "rev-vdW-DF2": 2.16, "optB88-vdW": 2.15, "HSE06-D3(BJ)": 2.06, "ωB97M-V": 2.0}, "log10_rate_constant_per_second": {"r²SCAN+rVV10": [-7.1, -2.8, 0.0], "rev-vdW-DF2": [-8.5, -3.8, -0.9], "optB88-vdW": [-8.3, -3.7, -0.8], "HSE06-D3(BJ)": [-7.5, -3.1, -0.3], "ωB97M-V": [-6.9, -2.6, 0.1], "spread": [1.6, 1.2, 1.0]}}, "log10_reverse_rate_constant_per_second": {"r²SCAN+rVV10": [7.2, 8.5, 9.4], "rev-vdW-DF2": [7.6, 8.8, 9.6], "optB88-vdW": [7.4, 8.7, 9.5], "HSE06-D3(BJ)": [7.3, 8.6, 9.4], "ωB97M-V": [7.6, 8.8, 9.6], "spread": [0.4, 0.3, 0.2]}, "log10_chance_that_a_colliding_molecule_reacts_before_it_leaves": {"r²SCAN+rVV10": [-20.7, -17.0, -14.6], "rev-vdW-DF2": [-22.7, -18.6, -15.9], "optB88-vdW": [-20.9, -17.2, -14.8], "HSE06-D3(BJ)": [-20.1, -16.6, -14.3], "ωB97M-V": [-20.1, -16.6, -14.3], "spread": [2.6, 2.0, 1.6]}, "log10_rate_per_site_per_second_if_it_were_the_only_reaction": {"r²SCAN+rVV10": [-16.5, -12.9, -10.5], "rev-vdW-DF2": [-18.4, -14.4, -11.8], "optB88-vdW": [-16.7, -13.1, -10.7], "HSE06-D3(BJ)": [-15.9, -12.4, -10.1], "ωB97M-V": [-15.9, -12.4, -10.2], "spread": [2.5, 2.0, 1.7]}}]}, "notes_on_the_results": {"doubts": ["D3's coefficients for Mo switch near these structures, by a step of about 0.16 eV for each such atom, so HSE06-D3(BJ)'s values are less sure."]}}, "on_the_layer_with_one_molecule_missing": {"the_layer_alone": {"room_above_the_roomiest_site_Å": 2.9, "gap_eV": {"r²SCAN+rVV10": 4.31, "HSE06-D3(BJ)": 5.19}, "band_edges_from_the_vacuum_eV": {"r²SCAN+rVV10": {"highest_filled": -6.93, "lowest_empty": -2.62}, "HSE06-D3(BJ)": {"highest_filled": -7.6, "lowest_empty": -2.41}}, "dipole_e_Å": -0.55}, "binding": {"value": {"quantity": "adsorption energy of the whole precursor, which is negative where it binds", "eV": {"r²SCAN+rVV10": -0.66, "HSE06-D3(BJ)": -0.84, "optB88-vdW": -0.8, "rev-vdW-DF2": -0.54, "ωB97M-V": -0.69}, "agreement": "The slab's 5 methods with dispersion agree on the sign, and span 0.30 eV, or 45% of r²SCAN+rVV10's value."}, "held_by": "hydrogen bonding of its O to the face's H", "shortest_distances_Å": {"its O to the face's H": 1.88}, "height_of_its_Mo_above_the_undisturbed_layer's_highest_heavy_atom_Å": -1.0, "bader_charge_of_the_bound_molecule_e": -0.03}, "reactions": [{"sort": "exchange of its Cl with the face's O–H", "equation": "O–H* + MoO₂Cl₂ → O–MoO₂Cl* + HCl"}, {"sort": "an attack across the Si–O bond that anchors the inhibitor", "equation": "O–[C₂H₆ClSi]* + MoO₂Cl₂ → O–MoOCl₂(O[C₂H₆ClSi])*", "outcome": "DFT converged a saddle, which in the learned potential leads from the whole precursor to the products. On the way in between the inhibitors, the potential found no hump that lay above both its own top of the reaction and a level 1.1 eV under the gas.", "values": [{"quantity": "energy of the saddle, from the layer and the gas apart", "eV": {"r²SCAN+rVV10": 0.17, "HSE06-D3(BJ)": 0.18, "optB88-vdW": 0.14, "rev-vdW-DF2": 0.36, "ωB97M-V": 0.21}, "agreement": "The slab's 5 methods with dispersion agree on the sign, and span 0.22 eV, or 129% of r²SCAN+rVV10's value."}, {"quantity": "barrier, from the bound precursor to the saddle", "eV": {"r²SCAN+rVV10": 0.82, "HSE06-D3(BJ)": 1.02, "optB88-vdW": 0.94, "rev-vdW-DF2": 0.9, "ωB97M-V": 0.9}, "agreement": "The slab's 5 methods with dispersion span 0.20 eV, or 24% of r²SCAN+rVV10's value."}, {"quantity": "reaction energy with all the products on the surface, from the layer and the gas apart", "eV": {"r²SCAN+rVV10": -1.12, "HSE06-D3(BJ)": -1.23, "optB88-vdW": -1.16, "rev-vdW-DF2": -0.88, "ωB97M-V": -1.12}, "agreement": "The slab's 5 methods with dispersion agree on the sign, and span 0.35 eV, or 31% of r²SCAN+rVV10's value."}], "states": [{"state": "the reaction's top", "energy_eV": 0.17, "lengths_Å": {"Si129–O140": 1.73, "Mo139–O105": 1.96, "Si129–O105": 2.14}, "height_of_its_Mo_above_the_undisturbed_layer's_highest_heavy_atom_Å": -1.0, "bonded_neighbours_Å": {"O105": "Al75 1.83, Mo139 1.96, Si129 2.14", "Si129": "O140 1.73, O105 2.14, C130 1.86, C134 1.87, Cl138 2.18", "Mo139": "O141 1.67, O140 1.83, O105 1.96, Cl142 2.28, Cl143 2.35", "O140": "Si129 1.73, Mo139 1.83"}, "bader_charges_e": {"O105": -1.38, "Si129": 3.02, "Mo139": 2.61, "O140": -1.22}, "gap_eV": {"r²SCAN+rVV10": 1.69, "HSE06-D3(BJ)": 2.63}, "dipole_e_Å": -0.51}, {"state": "the products on the surface", "energy_eV": -1.12, "lengths_Å": {"Si129–O140": 1.64, "Mo139–O105": 1.79, "Si129–O105": 3.5}, "height_of_its_Mo_above_the_undisturbed_layer's_highest_heavy_atom_Å": -1.6, "bonded_neighbours_Å": {"O105": "Mo139 1.79, Al75 1.80", "Si129": "O140 1.64, C134 1.84, C130 1.84, Cl138 2.10", "Mo139": "O141 1.67, O105 1.79, O140 1.89, Cl142 2.32, Cl143 2.41", "O140": "Si129 1.64, Mo139 1.89"}, "bader_charges_e": {"O105": -1.17, "Si129": 3.05, "Mo139": 2.65, "O140": -1.36}, "gap_eV": {"r²SCAN+rVV10": 2.51, "HSE06-D3(BJ)": 3.46}, "dipole_e_Å": -0.65}], "positions_Å": {"the reaction's top": "Al75 9.19 2.53 15.76; O105 9.94 2.86 17.40; Si129 11.86 2.54 18.28; C130 12.64 4.14 17.74; C134 12.98 1.57 19.42; Cl138 12.09 1.13 16.63; Mo139 9.30 3.84 18.96; O140 10.82 3.02 19.57; O141 9.76 5.43 18.74; Cl142 8.39 3.78 21.06; Cl143 7.13 3.93 18.06"}}], "rates": {"celsius": [250, 400, 550], "gas_pressure_Pa": 10, "log10_collisions_with_a_site_per_second": [4.2, 4.2, 4.1], "the_whole_molecule": {"vibrations": "estimated", "entropy_of_adsorption_J_per_mol_K_at_400_C_and_1_bar": -163, "desorption": {"log10_prefactor_per_second_at_400_C": 16.4, "arrhenius_activation_energy_eV_at_400_C": {"r²SCAN+rVV10": 0.51, "optB88-vdW": 0.65, "HSE06-D3(BJ)": 0.69, "ωB97M-V": 0.54}, "log10_rate_constant_per_second": {"r²SCAN+rVV10": [11.5, 12.6, "at once"], "rev-vdW-DF2": [12.6, "at once", "at once"], "optB88-vdW": [10.1, 11.5, 12.4], "HSE06-D3(BJ)": [9.7, 11.3, 12.2], "ωB97M-V": [11.2, 12.4, 13.1], "spread": [2.9, null, null]}}, "log10_share_of_sites_taken_if_it_did_not_react": {"r²SCAN+rVV10": [-7.3, -8.5, -9.2], "rev-vdW-DF2": [-8.4, -9.3, -9.9], "optB88-vdW": [-5.9, -7.4, -8.3], "HSE06-D3(BJ)": [-5.5, -7.1, -8.1], "ωB97M-V": [-7.0, -8.2, -9.0], "spread": [2.9, 2.2, 1.8]}}, "reactions": [{"equation": "O–H* + MoO₂Cl₂ → O–MoO₂Cl* + HCl"}, {"equation": "O–[C₂H₆ClSi]* + MoO₂Cl₂ → O–MoOCl₂(O[C₂H₆ClSi])*, where the inhibitor's group is in square brackets", "note": "By r²SCAN+rVV10 at 400 °C its product mostly falls back, so its rate rests on the assumed further step, and would be higher if that is quicker.", "vibrations": "calculated and estimated", "over_its_transition_state_from_the_bound_molecule": {"log10_prefactor_per_second_at_400_C": 11.4, "arrhenius_activation_energy_eV_at_400_C": {"r²SCAN+rVV10": 0.81, "rev-vdW-DF2": 0.88, "optB88-vdW": 0.92, "HSE06-D3(BJ)": 1.0, "ωB97M-V": 0.88}, "log10_rate_constant_per_second": {"r²SCAN+rVV10": [3.6, 5.4, 6.5], "rev-vdW-DF2": [2.9, 4.8, 6.0], "optB88-vdW": [2.6, 4.5, 5.8], "HSE06-D3(BJ)": [1.8, 3.9, 5.3], "ωB97M-V": [2.9, 4.8, 6.0], "spread": [1.8, 1.5, 1.2]}}, "log10_reverse_rate_constant_per_second": {"r²SCAN+rVV10": [0.3, 3.2, 5.0], "rev-vdW-DF2": [0.7, 3.5, 5.3], "optB88-vdW": [0.2, 3.1, 5.0], "HSE06-D3(BJ)": [-0.9, 2.2, 4.2], "ωB97M-V": [-0.2, 2.8, 4.7], "spread": [1.6, 1.3, 1.1]}, "log10_rate_of_first_reaching_its_product_per_site_per_second": {"r²SCAN+rVV10": [-3.6, -3.1, -2.7], "rev-vdW-DF2": [-5.5, -4.5, -3.9], "optB88-vdW": [-3.3, -2.8, -2.5], "HSE06-D3(BJ)": [-3.8, -3.2, -2.8], "ωB97M-V": [-4.0, -3.4, -3.0], "spread": [2.2, 1.7, 1.4]}, "log10_rate_per_site_per_second_if_it_were_the_only_reaction": {"r²SCAN+rVV10": [-4.1, -6.3, -7.7], "rev-vdW-DF2": [-6.3, -8.0, -9.1], "optB88-vdW": [-3.8, -6.0, -7.5], "HSE06-D3(BJ)": [-3.8, -5.4, -7.0], "ωB97M-V": [-4.3, -6.2, -7.6], "spread": [2.5, 2.6, 2.1]}}]}}, "run_times": ["annealing of the layer with the learned potential PET-MAD and D3(BJ), 2 runs (138 to 147 atoms): 360 to 646 s each on 16 vCPUs (Intel Xeon).", "search for the precursor's poses on the layer with the learned potential PET-MAD and D3(BJ), 2 runs (143 to 152 atoms): 778 to 876 s each on 16 vCPUs (AMD EPYC).", "search for the precursor's reaction in the layer with the learned potential PET-MAD and D3(BJ), 4 runs (143 to 152 atoms): 2,811 to 3,638 s each on 16 vCPUs (AMD EPYC, Intel Xeon).", "r²SCAN+rVV10 relaxation of a molecule in the DFT code, with the learned potential PET-MAD choosing the steps, 3 runs (2 to 11 atoms): 15 to 32 s each on 8 vCPUs (AMD EPYC).", "r²SCAN+rVV10 single point of a molecule in the DFT code, with a search for lower electronic states, 3 runs (2 to 11 atoms): 16 to 33 s each on 8 vCPUs (AMD EPYC).", "r²SCAN+rVV10 relaxation, with the learned potential PET-MAD choosing the steps, 22 runs (138 to 152 atoms): 35 to 327 s each on 16 vCPUs (AMD EPYC, Intel Xeon).", "anneals by molecular dynamics, and relaxations with a learned potential, and not DFT, 7 runs (143 to 152 atoms): 89 to 157 s each on one shared H100.", "r²SCAN+rVV10 single point, with a search for lower electronic states, 16 runs (138 to 152 atoms): 38 to 295 s each on 16 vCPUs (AMD EPYC, Intel Xeon).", "r²SCAN+rVV10 search for a saddle in the DFT code, with the learned potential PET-MAD choosing the steps, 4 runs (143 to 152 atoms): 91 to 359 s each on 16 vCPUs (AMD EPYC, Intel Xeon).", "rev-vdW-DF2 single point, with a search for lower electronic states, 3 runs (138 to 147 atoms): 37 to 140 s each on 16 vCPUs (AMD EPYC, Intel Xeon).", "optB88-vdW single point, with a search for lower electronic states, 3 runs (138 to 147 atoms): 66 to 132 s each on 16 vCPUs (AMD EPYC, Intel Xeon).", "HSE06-D3(BJ) single point, with a search for lower electronic states, 3 runs (138 to 147 atoms): 441 to 713 s each on 16 vCPUs (Intel Xeon).", "ωB97M-V single point, with a search for lower electronic states, 3 runs (138 to 147 atoms): 486 to 1,469 s each on 16 vCPUs (AMD EPYC, Intel Xeon).", "rev-vdW-DF2 single point of a molecule in the DFT code, with a search for lower electronic states, 3 runs (2 to 11 atoms): 15 to 48 s each on 8 vCPUs (AMD EPYC, Intel Xeon).", "optB88-vdW single point of a molecule in the DFT code, with a search for lower electronic states, 3 runs (2 to 11 atoms): 11 to 48 s each on 8 vCPUs (AMD EPYC, Intel Xeon).", "HSE06-D3(BJ) single point of a molecule in the DFT code, with a search for lower electronic states, 3 runs (2 to 11 atoms): 14 to 51 s each on 8 vCPUs (AMD EPYC, Intel Xeon).", "ωB97M-V single point of a molecule in the DFT code, with a search for lower electronic states, 3 runs (2 to 11 atoms): 35 to 153 s each on 8 vCPUs (AMD EPYC, Intel Xeon).", "rev-vdW-DF2 single points on 7 structures in the DFT code, with a search for lower electronic states (152 atoms): 2,023 s on 16 vCPUs (Intel Xeon).", "optB88-vdW single points on 7 structures in the DFT code, with a search for lower electronic states (152 atoms): 1,004 s on 16 vCPUs (Intel Xeon).", "HSE06-D3(BJ) single points on 7 structures in the DFT code, with a search for lower electronic states (152 atoms): 3,393 s on 16 vCPUs (Intel Xeon).", "ωB97M-V single points on 7 structures in the DFT code, with a search for lower electronic states (152 atoms): 5,927 s on 16 vCPUs (AMD EPYC).", "rev-vdW-DF2 single points on 6 structures in the DFT code, with a search for lower electronic states (143 atoms): 634 s on 16 vCPUs (Intel Xeon).", "optB88-vdW single points on 6 structures in the DFT code, with a search for lower electronic states (143 atoms): 1,035 s on 16 vCPUs (Intel Xeon).", "HSE06-D3(BJ) single points on 6 structures in the DFT code, with a search for lower electronic states (143 atoms): 916 s on 16 vCPUs (AMD EPYC).", "ωB97M-V single points on 6 structures in the DFT code, with a search for lower electronic states (143 atoms): 8,944 s on 16 vCPUs (Intel Xeon).", "r²SCAN+rVV10 force constants by finite differences in the DFT code, 2 runs (138 to 143 atoms): 716 to 3,292 s each on 16 vCPUs (Intel Xeon).", "r²SCAN+rVV10 force constants by finite differences in the DFT code (5 atoms): 143 s on 8 vCPUs (AMD EPYC)."]}